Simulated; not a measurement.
{"subject": "Segregation of Ti in place of Sc to the coincidence interface of Al3Sc(111) with N-terminated WC-type TaN(0001)", "series": ["Guests in place of Sc at the coincidence interface of Al3Sc(111) with N-terminated WC-type TaN(0001), in which the guest changes", "Ti in place of Sc at the interfaces of Al3Sc (L12), in which the other material or the faces that meet changes"], "method": "Plane-wave PAW r²SCAN, at a cutoff of 510 eV, with no spin–orbit coupling, zero-point energy or entropy. The periodic cell has 156 sites and one guest for every 0.87 nm² of the interface, 10.0 Å from its images. Its size is fixed, and its second interface, whose atoms are held, is 13.1 Å away across the Al3Sc. The learned potential PET-MAD proposed forms at the interface from 24 starts. r²SCAN relaxed 2 of those forms, mostly the likeliest to be lowest. The perfect crystal, in a cell of 108 sites, was searched likewise. Throughout, the perfect crystal included, the guest replaces one Sc atom. It may prefer another sort of site, which isn't compared here. A guest beside a vacancy wasn't tried, and a large one may lie lower there. Nor was it tried on the sites of the TaN or inside that, where it may lie lower. Relaxations ran to 0.015 eV/Å, looser than the program's default, on 4 k-points with a Gaussian smearing of 0.25 eV. Each energy is a single point on 28 k-points, at a smearing of 0.15 eV, with a search for lower electronic states, extrapolated to no smearing. In those the program solves a few k-points and interpolates to the rest, which isn't its default, and the search's trials take a coarser mesh. The other cells' meshes are about as dense. The other methods are such single points on r²SCAN's lowest structures, scaled to their own volume of Al3Sc: PBEsol (480 eV, lengths × 0.9961) and RPBE (480 eV, lengths × 1.0128). Neighbours are an element's atoms up to 1.25 times as far as its nearest. A Bader charge is left out where the program warned that the basins are ill-defined. A segregation energy is a form's energy less that of the guest's lowest form in the perfect crystal, so a negative one means that the interface binds it. Whether the guest would dissolve or precipitate isn't tested.", "known_errors": "In our tests on 6 cases at interfaces, twice the area moved the lowest segregation energy by 0.04 eV on average (8% of the mean size, and at most 0.11 eV), and the change in the work of separation by 0.07 eV on average (8% of the mean size, and at most 0.18 eV). Harder searches on other potentials found a form over 0.05 eV lower, in the bulk or at the interface, in none of 20 random cases, and on the faces in 4 of 20. None of those tests had a compound wire or SiO2. ", "lab_check": "Too few measurements could be compared to pass or fail our segregation energies at interfaces. Against the only one, a loosely measured enthalpy at Al's interface with Al₂O₃, r²SCAN bound the guest too weakly, by 57% of the measured size.", "clean_interface": {"method": "r²SCAN", "surface_cells_of_wire_and_partner": [1, 4], "angle_between_their_shortest_lattice_vectors_deg": 0.0, "wire_strain_percent": 0, "partner_principal_strains_percent": [-1.6, -1.6], "wire_thickness_A": 13.1, "partner_thickness_A": 9.9, "wire_atoms_in_a_full_layer": 12, "wire_atoms_added_at_the_interface": 0, "wires_outer_layers": [{"atoms": 12, "spacing_from_the_partners_first_layer_A": 1.2}], "pairs_across_the_interface": {"Al-N": {"shortest_A": 2.01, "within_2.3_A": {"pairs_per_nm2": 31.1, "mean_A": 2.02}}, "Al-Ta": {"shortest_A": 3.06, "within_3.49_A": {"pairs_per_nm2": 31.1, "mean_A": 3.08}}, "Sc-N": {"shortest_A": 2.17, "within_2.89_A": {"pairs_per_nm2": 10.4, "mean_A": 2.17}}, "Sc-Ta": {"shortest_A": 3.2, "within_4.08_A": {"pairs_per_nm2": 10.4, "mean_A": 3.2}}}, "work_of_separation_J_m2": 5.52, "work_of_parting_one_layer_within_the_wire_J_m2": 2.63, "found_by": "learned potentials' searches over translations and the number of the wire's formula units, with the lowest forms relaxed in r²SCAN. The orientation and termination were chosen, and the interface was kept sharp."}, "in_the_perfect_crystal": [{"form": "in place of Sc", "r²SCAN": {"site_without_the_guest": {"neighbours": "12 Al at a mean 2.89 Å", "Voronoi_volume_A3": 17.1}, "guest_to_neighbours_A": {"Al": [2.85, 2.85, 2.85, 2.85, 2.85, 2.85, 2.85, 2.85, 2.85, 2.85, 2.85, 2.85]}, "guest_Voronoi_volume_A3": 16.4, "largest_move_of_the_host_A": 0.04, "guest_Bader_charge_e": 0.95}}], "at_the_interface": [{"form": "in place of Sc, 3.0 Å from the plane (the roomiest site)", "such_places_per_nm2": 3.46, "r²SCAN": {"site_without_the_guest": {"neighbours": "12 Al at a mean 2.90 Å and 6 N at a mean 4.41 Å", "Voronoi_volume_A3": 17.2}, "guest_to_neighbours_A": {"Al": [2.84, 2.84, 2.84, 2.85, 2.85, 2.85, 2.85, 2.85, 2.85, 2.9, 2.9, 2.9]}, "guest_Voronoi_volume_A3": 16.5, "largest_move_of_the_host_A": 0.05, "segregation_energy_eV": 0.02}}, {"form": "in place of Sc, 0.7 Å from the plane (the tightest site)", "such_places_per_nm2": 3.46, "r²SCAN": {"site_without_the_guest": {"neighbours": "3 N at a mean 2.17 Å and 9 Al at a mean 2.86 Å", "Voronoi_volume_A3": 13.4}, "guest_to_neighbours_A": {"N": [2.19, 2.19, 2.19], "Al": [2.7, 2.7, 2.7, 2.85, 2.85, 2.85, 2.85, 2.85, 2.85]}, "guest_Voronoi_volume_A3": 12.8, "largest_move_of_the_host_A": 0.06, "segregation_energy_eV": 0.14}}], "lowest_form": {"segregation_energy_eV": {"r²SCAN": 0.02, "PBEsol": 0.0, "RPBE": 0.02}, "agreement": "In r²SCAN, PBEsol and RPBE the value is within 0.05 eV of zero."}, "cohesion": {"method": "The cell is parted between its two materials by 13 Å of vacuum, with a dipole correction, and relaxed. The change in the work of separation is the guest's energy on the faces less that in its lowest form at the interface (Rice and Wang's measure), so a positive one strengthens it and a negative one embrittles it. This is ideal brittle parting, with no plasticity, and it matters only as far as the guest gathers there. r²SCAN relaxed 2 of the potential's forms on the faces. The two materials stay joined at the cell's second interface.", "lab_check": "This sort missed its lab check, of the sign of a guest's effect on adhesion. With the guest in the lowest form that counted on either face, r²SCAN (in some cases r²SCAN+rVV10) had the right sign in 12 of 13 cases where it lowers a measured adhesion, and in 6 of 11 where it raises one (3 of 11 before we found values on oxides' faces unsound, and stopped counting them). With the guest kept on the wire's face those were 9 of 13 and 9 of 11. Most of the measurements are loose, and a bare face can be far more reactive than a real one.", "doubts": ["Some of these results are doubtful; see the notes after them."], "with_the_guest_on_the_face_of_the_wire": {"form": "in place of Sc, 0.4 Å beneath the outermost plane of the face of Al3Sc, though open to the vacuum", "r²SCAN": {"site_without_the_guest": {"neighbours": "9 Al at a mean 2.88 Å"}, "guest_to_neighbours_A": {"Al": [2.69, 2.69, 2.69, 2.85, 2.85, 2.85, 2.85, 2.85, 2.85]}, "largest_move_of_the_host_A": 0.08, "guest_Bader_charge_e": 0.94, "change_in_work_function_eV": 0.0, "segregation_energy_eV": -0.25}, "change_in_work_of_separation_eV_per_guest": {"r²SCAN": -0.27, "PBEsol": -0.23, "RPBE": -0.22}, "at_this_coverage": {"r²SCAN": {"J_m2": -0.05, "percent_of_the_clean_work": -0.9}}, "agreement": "The methods agree on the sign. In r²SCAN, PBEsol and RPBE it lowers the work of this parting, which may not be the easiest. They span 0.05 eV, or 19% of the largest."}, "with_the_guest_on_the_face_of_the_other_material": "No form there counted, so there's no value, though that parting may be the easier one.", "notes_on_the_results": {"doubts": ["The clean Al3Sc parts more easily within itself, so this isn't where the joint would break, and its own atoms may also gain by staying on the other face.", "So its faces are metastable, and the value of a guest that disturbs them is unsure by up to about 1.4 eV."]}}, "structure": {"about": "The lowest form at the interface, relaxed in r²SCAN, in Å, from the guest outwards. The interface is normal to z.", "cell": [[8.669, 5.005, 0.0], [-8.669, 5.005, 0.0], [-2.89, 1.668, 22.965]], "atoms": "Ti 0.00 0.00 0.00; Al 1.42 -0.82 -2.31; Al -1.43 -0.82 -2.31; Al 0.00 1.65 -2.31; Al -1.41 -2.47 0.04; Al 2.85 0.01 0.04; Al 1.41 -2.47 0.05; Al -2.85 0.02 0.04; Al 1.44 2.46 0.04; Al -1.44 2.46 0.05; Al 0.00 -1.62 2.41; Al 1.40 0.81 2.41; Al -1.40 0.81 2.41; N -1.41 -0.81 3.60; N 1.41 -0.81 3.60; N 0.00 1.63 3.60; Sc 2.90 -1.67 2.29; Sc -2.90 -1.67 2.29; Sc 0.00 3.35 2.29; Sc 0.00 -3.34 -2.31; Sc -2.89 1.67 -2.31; Sc 2.89 1.67 -2.31; N 0.00 -3.33 3.53; N 2.89 1.67 3.53; N -2.89 1.67 3.53; Al 0.00 -1.66 -4.70; Al -1.43 0.83 -4.70; Al 1.43 0.83 -4.70; Al 0.00 -4.99 0.04; Al 4.32 2.50 0.04; Al -4.32 2.50 0.04; Al 2.89 -3.34 -2.35; Al -2.89 -3.34 -2.35; Al 4.33 -0.83 -2.35; Al -4.33 -0.83 -2.35; Ta 0.00 0.00 5.02; Al -2.88 3.38 2.44; Al -4.37 0.81 2.44; Al 4.37 0.81 2.44; N 4.37 -0.81 3.63; N -4.37 -0.81 3.63; N -1.48 4.19 3.63; Sc 2.88 -1.66 -4.70; Sc -2.88 -1.66 -4.70; Sc 0.00 3.33 -4.70; Sc 5.78 0.00 0.02; Sc -5.78 0.00 0.02; Ta 1.44 -2.50 5.01; Ta -1.45 -2.50 5.01; Ta 2.89 0.00 5.01; Ta -2.89 0.00 5.01; Ta 1.44 2.50 5.01; Ta -1.44 2.50 5.01; Al 1.45 -4.18 -4.71; Al 4.34 0.83 -4.71; Al -4.34 0.83 -4.71; Al -5.79 -1.62 2.44; N 1.45 -0.83 6.47; N -1.45 -0.83 6.47; N 0.00 1.67 6.47; N 5.78 1.64 3.63; N -5.78 1.64 3.63; Ta -4.33 -2.50 5.02; Ta 0.00 5.00 5.02; Ta -4.34 2.51 5.02; Sc 0.00 0.00 -7.16; N 0.00 -3.33 6.46; N 2.89 1.67 6.46; N -2.89 1.67 6.47; Al 1.46 -2.49 -7.04; Al 2.89 -0.02 -7.05; Al -1.42 2.52 -7.05; Al -2.89 -0.02 -7.05; Al -1.47 -2.49 -7.05; Al 1.42 2.52 -7.05; Al 7.18 0.82 2.44; Al -7.18 0.82 2.44; Al 5.78 -1.66 -4.71; Al 7.22 -0.83 -2.35; Al -5.78 -1.66 -4.71; Al -7.22 -0.83 -2.35; Ta 5.78 0.00 5.04; Ta -5.78 0.00 5.04; N 4.33 -0.83 6.47; N -2.89 -3.33 6.47; N -4.33 -0.83 6.47; N 1.44 4.17 6.47; N -1.44 4.17 6.47; Ta 0.00 0.00 7.92; N -7.19 -0.81 3.63; Ta 1.44 -2.50 7.92; Ta 2.89 0.00 7.92; Ta -1.45 -2.50 7.92; Ta 1.44 2.50 7.92; Ta -2.89 0.00 7.92; Ta -1.45 2.50 7.92; Al 4.31 -2.49 -7.05; Al -4.31 -2.49 -7.05; Al 7.22 0.83 -4.71; N -5.78 1.68 6.47; Sc 5.78 0.00 -7.16; Sc -5.78 0.00 -7.16; Ta -4.34 -2.50 7.92; Ta -4.34 2.50 7.92; N 1.45 -0.83 9.37; N -1.45 -0.83 9.37; N 0.00 1.67 9.37; Al 1.42 -0.82 -9.57; Al -1.42 -0.82 -9.57; Al 0.00 1.64 -9.57; Ta 5.78 0.00 7.92; Ta -5.78 0.00 7.92; Sc 0.00 -3.34 -9.33; Sc 2.89 1.67 -9.33; Sc -2.89 1.67 -9.33; N 0.00 -3.33 9.36; N 2.89 1.67 9.36; N -2.89 1.67 9.36; N 4.33 -0.83 9.37; N -2.89 -3.33 9.37; N -4.33 -0.83 9.37; N 1.44 4.17 9.37; N -1.44 4.17 9.37; Al 4.36 -0.82 -9.57; Al 2.89 -3.37 -9.57; Al -4.36 -0.82 -9.57; N 0.00 0.00 -10.78; Ta 0.00 0.00 10.81; N 1.49 -2.48 -10.71; N 2.89 -0.05 -10.71; N -1.49 -2.48 -10.71; N 1.40 2.53 -10.71; N -2.89 -0.05 -10.71; N -1.40 2.53 -10.71; N -5.78 1.67 9.37; Al 8.67 -0.03 -7.05; Ta 1.45 -2.50 10.82; Ta 2.89 0.00 10.82; Ta -1.45 -2.50 10.82; Ta 1.44 2.51 10.82; Ta -2.89 0.00 10.82; Ta -1.44 2.51 10.82; Al 5.78 1.64 -9.57; Ta -8.67 0.00 7.92; N 4.29 -2.48 -10.71; N -4.29 -2.48 -10.71; Ta -4.33 -2.50 10.82; Ta 0.00 5.00 10.82; Ta -4.34 2.51 10.82; Al 7.19 -0.82 -9.57; Al -7.20 -0.82 -9.57; N 5.78 0.00 -10.78; N -5.78 0.00 -10.78; Ta 5.78 0.00 10.81; Ta -5.78 0.00 10.81; N 8.67 -0.05 -10.71"}, "run_times": ["relaxations with the learned potential PET-MAD, which propose the guest's sites, 3 runs (108 to 156 atoms): 50 to 79 s each on 16 vCPUs (AMD EPYC, Intel Xeon).", "r²SCAN relaxation, 10 runs (108 to 156 atoms): 79 to 655 s each on 8 vCPUs (AMD EPYC, Intel Xeon).", "r²SCAN single point, with a search for lower electronic states, in the DFT code, 2 runs (108 atoms): 355 to 391 s each on 8 vCPUs (AMD EPYC).", "PBEsol stresses of the perfect crystal, for its lattice, in the DFT code (4 atoms): 5 s on 16 vCPUs (AMD EPYC).", "PBEsol single point, with a search for lower electronic states, in the DFT code, 2 runs (108 atoms): 108 to 137 s each on 8 vCPUs (AMD EPYC).", "RPBE stresses of the perfect crystal, for its lattice, in the DFT code (4 atoms): 5 s on 16 vCPUs (AMD EPYC).", "RPBE single point, with a search for lower electronic states, in the DFT code, 2 runs (108 atoms): 166 to 521 s each on 8 vCPUs (AMD EPYC, Intel Xeon).", "r²SCAN single point, with a search for lower electronic states, in the DFT code, 5 runs (156 atoms): 847 to 4,071 s each on 16 vCPUs (AMD EPYC, AMD EPYC 9755, Intel Xeon).", "PBEsol single point, with a search for lower electronic states, in the DFT code (156 atoms): 800 s on 16 vCPUs (Intel Xeon).", "PBEsol single point, with a search for lower electronic states, in the DFT code, 2 runs (156 atoms): 28 to 46 s each on one H200.", "RPBE single point, with a search for lower electronic states, in the DFT code (156 atoms): 325 s on 16 vCPUs (Intel Xeon).", "RPBE single point, with a search for lower electronic states, in the DFT code, 2 runs (156 atoms): 23 to 92 s each on one H200.", "r²SCAN single point, with a search for lower electronic states, in the DFT code (156 atoms): 187 s on one H200.", "PBEsol single point, with a search for lower electronic states, in the DFT code, 2 runs (156 atoms): 52 to 53 s each on one H100.", "RPBE single point, with a search for lower electronic states, in the DFT code, 2 runs (156 atoms): 123 to 155 s each on one H100."]}